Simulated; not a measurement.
{"formula": "Rb4Hf3S14", "space_group": "C2/c", "property": "effective masses", "method": {"name": "r²SCAN+rVV10 without spin–orbit coupling or phonons, as the bare bands' conductivity masses, averaged over each edge's carriers at 300 K", "program": "The DFT code and BoltzTraP2 26.3.1", "known_error": "In our tests against HSE06 with spin–orbit coupling, r²SCAN's mean masses were 8% off for the electrons of 12 semiconductors and 13% off for the holes of nine, which were mostly too light."}, "notes": ["A carrier's mass is the harmonic mean over directions.", "The distance to the next band is the least at one k-point, among the states within 0.1 eV of the edge.", "Coordinates of k are in the reciprocal axes of the conventional cell.", "The remaining notes are on the crystal's structure and ground state.", "The gap in r²SCAN+rVV10 is typically 20 to 30% too narrow, by our tests."], "values": {"electron_mass_mₑ": 1.6, "electron_masses_by_direction_mₑ": {"at 15° from the normal to the bc plane": 0.56, "along b": 18, "at 15° from c": 26}, "electron_density_of_states_mass_mₑ": 5.6, "effective_density_of_conduction_states_at_300_K_per_cm3": 3.3e+20, "conduction_bottom_at": "zone-boundary point k = (0.5, 0.5, −0.5)", "distance_to_the_next_conduction_band_eV": 0.11, "hole_mass_mₑ": 1.3, "hole_masses_by_direction_mₑ": {"at 18° from the normal to the bc plane": 0.5, "at 18° from c": 4.2, "along b": 12}, "hole_density_of_states_mass_mₑ": 2.3, "effective_density_of_valence_states_at_300_K_per_cm3": 8.8e+19, "valence_top_at": "Γ", "distance_to_the_next_valence_band_eV": 0.08}, "structure": {"cell": {"a": 21.517, "b": 8.192, "c": 13.322, "beta": 111.12}, "sites": [["Rb", "8f", 0.0638, 0.2417, 0.1458], ["Rb", "8f", 0.2051, 0.3196, 0.6106], ["Hf", "4e", 0, 0.7381, 0.25], ["Hf", "8f", 0.1681, 0.2494, 0.9119], ["S", "8f", 0.0428, 0.344, 0.6017], ["S", "8f", 0.0675, 0.0759, 0.9183], ["S", "8f", 0.0847, 0.4886, 0.8689], ["S", "8f", 0.098, 0.1591, 0.7035], ["S", "8f", 0.1436, 0.0584, 0.3935], ["S", "8f", 0.1702, 0.4759, 0.3313], ["S", "8f", 0.219, 0.2861, 0.1054]], "relaxed_in": "r²SCAN+rVV10", "starting_structure": "a measured one from the Crystallography Open Database"}, "ground_state": {"method": "r²SCAN+rVV10", "program": "dft", "energy_above_hull_meV_per_atom": 0, "magnetic_order": "none"}, "run_times": {"this_property": ["r²SCAN+rVV10 single point with band energies, 7 runs (42 atoms, 12 k-points): from 27 s (bands at 1 k-point) to 4.7 min (bands at 320 k-points) on 16 vCPUs (Intel Xeon), summing to 16 min.", "BoltzTraP2, band interpolation and Boltzmann transport (42 atoms, 13 bands, 647 irreducible k-points): 10 s on 4 vCPUs (Intel Xeon).", "Together these used 4.2 vCPU-hours."]}}